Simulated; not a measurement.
{"formula": "CaNiCuGa2", "space_group": "I-4m2", "property": "plasma frequency and Fermi velocity", "method": {"name": "r²SCAN", "program": "The DFT code and BoltzTraP2 26.3.1", "known_error": "In our tests on 28 metals, its plasma frequencies missed the measured ones by 13% in the median and were mostly too high, most of all in the magnets Fe and FeSn, at 1.7 and 2.6 times the measured."}, "notes": ["BoltzTraP2 interpolated the bands from 556 irreducible k-points. The sums over the Fermi surface are at 300 K, without spin–orbit coupling. The plasma frequency is Drude's, unscreened. All electrons are taken to have one mean free path λ, which isn't calculated. Correlations that make electrons heavier are left out."], "values": {"plasma_frequency_eV": 5.89, "rms_fermi_velocity_1e5_m_per_s": 6.69, "resistivity_times_mean_free_path_1e-16_ohm_m2": 10.0, "lowest_plasma_frequency_eV": 5.48, "highest_plasma_frequency_eV": 6.08, "resistivity_times_mean_free_path_along_best_axis_1e-16_ohm_m2": 9.11, "resistivity_times_mean_free_path_along_worst_axis_1e-16_ohm_m2": 12.6}, "structure": {"cell": {"a": 4.177, "c": 9.835}, "sites": [["Ca", "2a", 0, 0, 0], ["Ni", "2c", 0, 0.5, 0.25], ["Cu", "2d", 0, 0.5, 0.75], ["Ga", "4e", 0, 0, 0.3671]], "relaxed_in": "r²SCAN", "starting_structure": "a calculated one from the Alexandria database"}, "ground_state": {"method": "r²SCAN", "program": "dft", "energy_above_hull_meV_per_atom": 59, "magnetic_order": "none"}, "notes_on_the_results": {"notes": ["The plasma frequency is 6.08 eV in the ab plane and 5.48 along c, with a root mean square of 5.89. On their own k-mesh, these sums have 0.51 states per eV and atom at the Fermi level.", "The resistivity times λ is 9.11 × 10⁻¹⁶ Ω m² in the ab plane and 12.6 along c, with a harmonic mean of 10.0."]}, "run_times": {"this_property": ["r²SCAN single point with band energies, 4 runs (5 atoms, 512 k-points): from 13 s (bands at 89 k-points) to 26 s (bands at 320 k-points) on 4 vCPUs (AMD EPYC), summing to 79 s.", "r²SCAN single point with band energies (5 atoms, 512 k-points, bands at 556 k-points): 9 s on 16 vCPUs (AMD EPYC).", "BoltzTraP2, band interpolation and Boltzmann transport, 3 runs (5 atoms): from 8 s (4 bands, 89 irreducible k-points) to 11 s (4 bands, 556 irreducible k-points) on 4 vCPUs (AMD EPYC), summing to 29 s.", "Together these used 9.6 vCPU-minutes."]}}